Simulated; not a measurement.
{"formula": "SrCaPdSi3", "space_group": "Fmmm", "property": "relaxed structure and formation energy", "method": {"name": "r²SCAN", "program": "dft", "known_error": "On alloys and other crystals with few anions or none in our tests, it missed measured formation enthalpies by 0.05 eV per atom and volumes by 1.5% on average. Its competing phases and elements may have used any of our builds. Put on one zero, their energies agreed within 0.13 meV per atom in nine of ten, but about one magnetic run in fifty ended in another state."}, "notes": ["A learned potential took the relaxation's first steps, and DFT finished it. No distortion of lower symmetry was looked for, except any that an order of spins or orbitals brings, so the crystal may be unstable against one.", "The hull is built from a list of measured and predicted phases of these elements, in the same method. Most of those were relaxed by a learned potential and then loosely by DFT, which in a few left the potential's cell as it was.", "In our tests the cohesive energies of 22 transition metals missed by 0.4 eV per atom on average, and a compound carries its elements' errors in proportion.", "The states at the Fermi level are averaged over about 0.1 eV.", "A label such as Si1 counts that element's sites, in the structure's order."], "values": {"formation_energy_eV_per_atom": -0.698, "energy_above_hull_meV_per_atom": 18, "cohesive_energy_eV_per_atom": 4.36, "band_gap_eV": 0.0, "states_at_fermi_level_per_eV_per_atom": 0.36, "unenhanced_sommerfeld_coefficient_mJ_per_K2_per_mol_of_atoms": 0.85, "density_g_per_cm3": 4.01, "volume_Å3_per_atom": 21.99, "magnetic_order": "none", "dimensions_of_bonding": 3, "is_polar": false, "nearest_neighbours_Å": {"Si–Si": 2.33, "Pd–Si": 2.4, "Ca–Si": 3.24, "Sr–Pd": 3.27}, "neighbours": {"Sr": "4 Pd at 3.27 Å and 8 Si (4 at 3.28 and 4 at 3.29 Å)", "Ca": "10 Si (4 at 3.24, 2 at 3.26 and 4 at 3.27 Å) and 2 Pd at 3.24 Å", "Pd": "3 Si (2 at 2.40 and 1 at 2.44 Å), 2 Ca at 3.24 Å and 4 Sr at 3.27 Å", "Si1": "2 Si at 2.37 Å, 1 Pd at 2.44 Å, 2 Ca at 3.26 Å and 4 Sr at 3.28 Å", "Si2": "2 Si at 2.33 and 2.37 Å, 1 Pd at 2.40 Å, 4 Ca (2 at 3.24 and 2 at 3.27 Å) and 2 Sr at 3.29 Å"}, "lowest_mixture_of_other_formulas": [{"formula": "Ca2PdSi3", "space_group": "P6/mmm", "share_of_atoms": 0.5, "formation_energy_eV_per_atom": -0.733, "structure_is_by_analogy": true}, {"formula": "Sr2PdSi3", "space_group": "Fmmm", "share_of_atoms": 0.5, "formation_energy_eV_per_atom": -0.701, "structure_is_from": "Alexandria"}], "energy_above_that_mixture_meV_per_atom": 18}, "structure": {"cell": {"a": 8.245, "b": 8.919, "c": 14.353}, "sites": [["Sr", "8f", 0.25, 0.25, 0.25], ["Ca", "8h", 0, 0.2468, 0], ["Pd", "8i", 0, 0, 0.1658], ["Si", "8i", 0, 0, 0.3358], ["Si", "16n", 0.2488, 0, 0.4187]], "relaxed_in": "r²SCAN", "before_relaxation": {"source": "a calculated one from the Open Quantum Materials Database", "space_group": "Fmmm", "cell": {"a": 8.284, "b": 8.907, "c": 14.409}, "sites": [["Sr", "8f", 0.25, 0.25, 0.25], ["Ca", "8h", 0, 0.2475, 0], ["Pd", "8i", 0, 0, 0.1656], ["Si", "8i", 0, 0, 0.3359], ["Si", "16n", 0.2484, 0, 0.4187]]}}, "notes_on_the_results": {"notes": ["The formation energy is relative to fcc Sr (ferromagnetic in r²SCAN, unlike the real metal; the moments lower that metal by about 8 meV per Sr atom), fcc Ca, fcc Pd (ferromagnetic in r²SCAN, unlike the real metal; the moments lower that metal by about 10 meV per Pd atom) and diamond Si.", "Another structure of this formula, one from OQMD in space group Fmmm too, lies 4 meV per atom below the crystal, which counts as a tie, and has nearly the same volume.", "No moments survive from a start with parallel spins."]}, "run_times": {"relaxation_and_ground_state": ["The learned potential PET-MAD, first guess at the structure, which DFT may not use (12 atoms): 9 s on 4 vCPUs (Intel Xeon).", "r²SCAN single point, 3 runs (12 atoms): from 8 s (147 k-points, light settings) to 28 s (147 k-points, spin-polarised, light settings) on 4 vCPUs, summing to 51 s.", "r²SCAN single point (12 atoms, 360 k-points): 8 s on 16 vCPUs (Intel Xeon).", "r²SCAN relaxation (12 atoms, 147 k-points, 5 steps): 5 s on 16 vCPUs (AMD EPYC).", "r²SCAN single point with band energies (12 atoms, 192 k-points, bands at 160 k-points): 19 s on 16 vCPUs (Intel Xeon).", "Together these used 13 vCPU-minutes."]}}